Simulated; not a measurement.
{"formula": "AgAu7Zn2", "space_group": "I4/mmm", "property": "optical response and colour of a metal", "method": {"name": "r²SCAN", "program": "dft", "known_error": "In our tests on 21 metals, its reflectance near 633 nm missed the measured one by 4 percentage points in the median, but by 19 to 28 in copper, TiN and AuAl₂, and in an earlier test by 38 in VN."}, "notes": ["The spectrum is that of independent particles, without local fields or spin–orbit coupling. The free electrons' damping isn't calculated, but taken as 0.1 eV. The transitions between bands are smeared by 0.1 eV, and their lifetimes, which would smooth peaks and dips, are left out.", "A reflectance is a flat surface's at normal incidence, and the colour is that of its mirror reflection in daylight. They and ε are means over polarisations. The film is free-standing and has that mean ε, and the sunlight is AM1.5G. The sphere is far smaller than the wavelength, and a value for a range is a mean over photon energy.", "r²SCAN puts the filled d bands of Au too high, so any transitions from them begin too low, in a true metal by some tenths of an eV.", "The lowest plasmon is taken as the first energy at which ε₁ rises through zero with an ε₂ under 2, or under 5 if that zero is sharp."], "structure": {"cell": {"a": 3.962, "c": 23.056}, "sites": [["Ag", "2a", 0, 0, 0], ["Au", "2b", 0, 0, 0.5], ["Au", "4d", 0, 0.5, 0.25], ["Au", "8g", 0, 0.5, 0.0964], ["Zn", "4e", 0, 0, 0.3274]], "relaxed_in": "r²SCAN", "starting_structure": "a calculated one from the Alexandria database"}, "values": {"unscreened_plasma_energy_of_free_electrons_eV": 7.27, "least_unscreened_plasma_energy_over_polarisations_eV": 6.91, "polarisation_of_plasmon_and_onset": "none, as they are those of the mean ε", "lowest_plasmon_eV": null, "interband_onset_eV": null, "reflectance_percent": {"450 nm": 59, "550 nm": 83, "633 nm": 85, "650 nm": 86}, "permittivity_at_633_nm": {"ε1": -19, "ε2": 7.8}, "interband_ε2": {"0.5 eV": 101, "0.75 eV": 60, "1 eV": 33, "1.25 eV": 21, "1.5 eV": 17, "2 eV": 6.9, "3 eV": 6.0, "5 eV": 4.6}, "plasmonic_quality_−ε1/ε2_at_633_nm": 2.4, "colour_CIELAB": {"L*": 92, "a*": -4, "b*": 17, "C*": 18}, "sunlight_absorbed_by_an_opaque_piece_percent": 19, "daylight_through_a_10_nm_film_percent": 41, "width_of_hyperbolic_range_eV": 0.0, "absorption_of_a_small_sphere_in_water_um2_per_um3": {"400 to 700 nm": 27, "700 to 1350 nm": 1.8}, "mean_interband_ε2_from_800_to_2500_nm": 42}, "ground_state": {"method": "r²SCAN", "program": "dft", "energy_above_hull_meV_per_atom": 41, "magnetic_order": "none"}, "notes_on_the_results": {"notes": ["The free electrons' plasma energy is 7.27 eV (7.4 across c and 6.9 along c). The mean ε₁ first rises through zero at 7.59 eV, but with an ε₂ of 2.9 that is too damped to count as a plasmon. With such a loss a zero counts only if its width is under a fifth of its energy, and this one's width is more than that energy. The mean ε has no plasmon up to 22 eV.", "Up to 8 eV, the mean ε₂ of the transitions between bands has a local peak of 6.2 at 3.7 eV. It is already over 1 at 0.3 eV, the lowest energy that is looked at, so no onset is given.", "The absorption of a small sphere of it in water has no strong, clear peak between 0.5 and 5 eV, but rises to 94 μm² per μm³ by 5 eV. The sphere's plasmon needs ε₁ near −3.5 and a small ε₂.", "From 5.83 eV to 7.93 eV, ε₁ is negative for one polarisation and positive for another. But to count as hyperbolic it has to be larger in size than ε₂ in both, and no such range is 0.05 eV wide. Within that stretch it comes nearest at 6.88 eV, where ε is −0.34 + 3.2i across c and 0.16 + 3.5i along c."]}, "run_times": {"this_property": ["r²SCAN single point with independent-particle optics (10 atoms, 324 k-points, 162-point k-mesh for the optics, 143 bands, k·p interpolation between the k-points): 90 s on 4 vCPUs (AMD EPYC)."]}}